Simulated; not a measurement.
{"formula": "Y4ScIn2", "space_group": "R-3m", "property": "electric field gradients and quadrupole couplings", "method": {"name": "r²SCAN", "program": "dft", "known_error": "In our tests on 74 crystals, none a known magnet or with a U, 83 quadrupole couplings lay typically 10% from the measured ones, but small ones can be far off, and in four salts with nearly degenerate d orbitals Fe's Mössbauer splittings were mostly 1.6 to 3 times too large."}, "notes": ["The gradients are for atoms at rest. Vzz is the tensor's principal value of largest size. A coupling is the size of eQVzz/h, for the isotope's tabulated quadrupole moment Q (Stone, IAEA, INDC(NDS)-0833, 2021). A site's number counts its element's sites in the structure's order.", "Spin–orbit coupling is left out, which can move the gradients at and beside In. In our tests it moved some heavy elements' by next to nothing, and Bi's in Bi₂Se₃ by over half.", "The gradients are those of the magnetic state, whose order, uneven filling of the orbitals or slight distortion can give a site a gradient or an asymmetry that the structure's symmetry forbids. Where it makes a site's atoms differ, the largest is given. An NQR line leaves out the hyperfine field of that order, which would split it.", "The remaining notes are on the crystal's structure and ground state.", "r²SCAN can give a metal moments that are too large, or that the real one lacks, and can choose the wrong order."], "caution": "Some of these results are doubtful; see the notes after them.", "structure": {"cell": {"a": 5.314, "c": 24.581}, "sites": [["Y", "6c", 0, 0, 0.1336], ["Y", "6c", 0, 0, 0.3968], ["Sc", "3a", 0, 0, 0], ["In", "6c", 0, 0, 0.2648]], "relaxed_in": "r²SCAN", "starting_structure": "a calculated one from the Alexandria database"}, "values": {"sites": {"Y1": {"Vzz_1e21_V_per_m2": -5.47, "asymmetry": 0.0}, "Y2": {"Vzz_1e21_V_per_m2": 2.74, "asymmetry": 0.0}, "Sc": {"Vzz_1e21_V_per_m2": -0.22, "asymmetry": 0.0, "isotope": "45Sc", "quadrupole_coupling_size_MHz": 1.17, "highest_NQR_line_MHz": 0.25}, "In": {"Vzz_1e21_V_per_m2": 0.54, "asymmetry": 0.0, "Vzz_axis": "along c (towards a neighbouring Y)", "isotope": "115In", "quadrupole_coupling_size_MHz": 10.0, "highest_NQR_line_MHz": 1.67}}}, "ground_state": {"method": "r²SCAN", "program": "dft", "energy_above_hull_meV_per_atom": 94, "magnetic_order": "ferromagnetic"}, "notes_on_the_results": {"notes": ["By Löwdin's projections, In's p orbital along the axis of Vzz holds 0.95 electrons, and the two across it 0.96 each on average. These counts move charge from anions to cations, so they compare only between sites with like neighbours, and to about 0.03 electron. In our tests an imbalance of under 0.2 electron followed the gradient poorly.", "At Y1, Y2 and Sc, a coarser mesh of k-points may change the gradient by up to a quarter, or by 0.04 × 10²¹ V/m² where it is small."]}, "run_times": {"this_property": ["r²SCAN single point with electric field gradients, 2 runs (7 atoms, spin-polarised): 53 s (1,323 k-points) and 70 s (2,048 k-points) on 16 vCPUs (Intel Xeon).", "r²SCAN single point (7 atoms, 1,024 k-points, spin-polarised): 51 s on 16 vCPUs (Intel Xeon).", "Together these used 46 vCPU-minutes."]}}